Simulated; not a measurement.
{"formula": "Ta6RuRh5", "space_group": "Immm", "property": "orbital make-up of the electronic states", "method": {"name": "r²SCAN, with Löwdin's projections of the states", "program": "our DFT code", "known_error": "In our tests on 61 crystals, our DFT code and VASP agreed within 0.05 eV on a centre and 1 point on a share nine times in ten, but another choice of orbitals often changes a share by 10 to 60% of itself, and typically moves a centre by 0.1 eV, or by 0.3 for an early metal's d and 0.7 for a metal's p."}, "notes": ["Our DFT code projects the states on free atoms' orbitals, made orthogonal by Löwdin's method, and our own script averages over energy, so counts and shares are approximate.", "A shell's centre is the mean energy of the middle 80% of its filled states, over all its element's atoms, and its marks are the means around their 10% and 90% points. Its count includes its share of the bonds, so a formally empty shell has one too.", "Energies are from the Fermi level, and states are counted down to −12 eV, or −17 for Ta 5d. A shell may have gaps between its marks, so its centre is a mean and needn't be a level. Weight in a distant band can pull a mark far out, and the centre too.", "Densities of states are of both spins, and are converged to about 5%, except beside narrow peaks and in dips. Those at the Fermi level are averaged over about 0.1 eV, so beside a steep edge they take in its tail.", "The rest of the states lies in shells that aren't named, such as most elements' outer s, or in no orbital, as between the atoms. Most metals' empty p shells aren't projected on, so their neighbours' counts and shares take in part of that weight.", "These states are calculated without spin–orbit coupling, which would split Ta 5d."], "structure": {"cell": {"a": 4.076, "b": 7.546, "c": 12.203}, "sites": [["Ta", "4g", 0, 0.2451, 0], ["Ta", "8l", 0, 0.2528, 0.334], ["Ru", "2b", 0, 0.5, 0.5], ["Rh", "2c", 0.5, 0.5, 0], ["Rh", "4i", 0, 0, 0.1712], ["Rh", "4j", 0.5, 0, 0.3353]], "relaxed_in": "r²SCAN", "starting_structure": "a calculated one from the Alexandria database"}, "values": {"filled_shells": {"Ta 5d": {"electrons_per_atom": 3.9, "centre_eV": -2.7, "lower_mark_eV": -5.1, "upper_mark_eV": -0.4}, "Ru 4d": {"electrons_per_atom": 7.3, "centre_eV": -2.78, "lower_mark_eV": -4.9, "upper_mark_eV": -0.9}, "Rh 4d": {"electrons_per_atom": 8.2, "centre_eV": -3.17, "lower_mark_eV": -5.0, "upper_mark_eV": -1.2}}, "states_at_the_fermi_level_per_eV_per_atom": 0.76, "mean_states_per_eV_per_atom_in_ranges_from_the_fermi_level": {"−1.5 to 0 eV": 0.9, "−0.3 to 0 eV": 0.86, "0 to 0.3 eV": 0.7, "0 to 1.5 eV": 0.65}, "shares_at_the_fermi_level_percent": {"Ta 5d": 61, "Rh 4d": 23, "Ru 4d": 5, "the rest": 11}, "states_at_the_fermi_level_per_eV_per_atom_of_its_element": {"Ta 5d": 0.92, "Ru 4d": 0.47, "Rh 4d": 0.42}}, "ground_state": {"method": "r²SCAN", "program": "our DFT code", "energy_above_hull_meV_per_atom": 46, "magnetic_order": "none"}, "notes_on_the_results": {"notes": ["Within 1.5 eV of the Fermi level the density of states, per eV and atom and averaged over about 0.1 eV, is highest (0.99) at −0.40 eV. Within 1.5 eV of the Fermi level it is lowest (0.61) at the upper end of that range."]}, "run_times": {"this_property": ["Our DFT code, r²SCAN single point with density of states (12 atoms, 10×10×10 k-mesh, 18×18×18 k-mesh for the density of states): 93 s on 16 vCPUs (AMD EPYC)."]}}